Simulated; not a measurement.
{"formula": "CaFe4Sb12", "space_group": "Im-3", "property": "sound speeds, the Debye temperature, and rough estimates of the thermal conductivity", "method": {"name": "Christoffel's equation for sound, starting from the crystal as relaxed in PBE+U (U = 3.5 eV on Fe)", "program": "dft", "run_in": "PBE+U", "by_quantity": ["Debye temperature, longitudinal speed of sound, transverse speed of sound: PBE+U, from the elastic constants"], "in_general": "The elastic constants, from strained cells in the ground state's own method, give the speeds and the Debye temperature. Cahill's model gives the conductivity of a glass, and Slack's formula a rough one for the crystal, with no scattering calculated and the anharmonicity guessed from Poisson's ratio. In our test on 51 measured crystals, with r²SCAN's elastic constants, Slack's was typically off by a factor of 2.6, either way. The ground state's own program gives the stresses. Our own scripts fit the elastic constants to them, and apply the published formulas."}, "structure": {"cell": {"a": 9.493}, "sites": [["Ca", "2a", 0, 0, 0], ["Fe", "8c", 0.25, 0.25, 0.25], ["Sb", "24g", 0, 0.1553, 0.3417]], "relaxed_in": "PBE+U (U = 3.5 eV on Fe)", "starting_structure": "a calculated one from the Materials Project"}, "values": {"longitudinal_sound_speed_of_a_polycrystal_in_km/s": 3.61, "shear_sound_speed_of_a_polycrystal_in_km/s": 2.12, "Debye_mean_of_the_sound_speeds_in_km/s": 2.33, "highest_sound_speed_in_any_direction_in_km/s": 3.93, "lowest_sound_speed_in_any_direction_in_km/s": 1.89, "acoustic_impedance_of_a_polycrystal_in_MRayl": 24.1, "Debye_temperature_from_the_elastic_constants_in_K": 237, "least_lattice_thermal_conductivity_at_300_K_by_Cahill's_model_in_W/(m_K)": 0.49, "lattice_thermal_conductivity_at_300_K_by_Slack's_formula_in_W/(m_K)": null}, "notes_on_the_results": {"notes": ["Sound, from the elastic constants by the DFT code's PBE+U: in a polycrystal 3.61 km/s lengthwise and 2.12 in shear, from a bulk modulus of 46.9 GPa, a shear modulus of 30.1 GPa and a density of 6.69 g/cm³. Its acoustic impedance is 24.1 MRayl.", "The three waves' speeds in km/s are 3.93, 1.89 and 1.89 along a. Over all directions they range from 1.89 to 3.93.", "Debye temperature: 237 K, from a mean speed of 2.33 km/s, which is over the single crystal's directions and weights the slowest waves most.", "Cahill's model gives 0.49 W/(m K) at 300 K for the conductivity that its lattice would have as a glass, which is roughly the least that it could have.", "In PBE+U it is a metal, whose electrons carry and scatter heat, so Slack's estimate is left out."]}, "run_times": {"this_calculation": ["PBE+U relaxation in a fixed cell for the elastic constants, 2 runs (34 atoms, 7×7×7 k-mesh, spin-polarised, 5 steps): 28 to 31 min each on 32 vCPUs (AMD EPYC).", "PBE+U relaxation in a fixed cell for the elastic constants (34 atoms, 7×7×7 k-mesh, spin-polarised, 3 steps): 7.5 min on 16 vCPUs (AMD EPYC).", "Together these used 33 vCPU-hours."]}}